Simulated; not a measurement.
{"formula": "Sc6NiSb2", "space_group": "P-62m", "property": "optical response and colour of a metal", "method": {"name": "r²SCAN", "program": "dft", "known_error": "In our tests on 21 metals, its reflectance near 633 nm missed the measured one by 4 percentage points in the median, but by 19 to 28 in copper, TiN and AuAl₂, and in an earlier test by 38 in VN."}, "notes": ["The spectrum is that of independent particles, without local fields or spin–orbit coupling. The free electrons' damping isn't calculated, but taken as 0.1 eV. The transitions between bands are smeared by 0.1 eV, and their lifetimes, which would smooth peaks and dips, are left out.", "A reflectance is a flat surface's at normal incidence, and the colour is that of its mirror reflection in daylight. They and ε are means over polarisations. The film is free-standing and has that mean ε, and the sunlight is AM1.5G. The sphere is far smaller than the wavelength, and a value for a range is a mean over photon energy. The dip is the lowest clear local minimum from 390 to 750 nm, and its place is only rough.", "These are the figures of the magnetic order that is given, and can change much with that order. The plasma energy and colour can be far off if the moments are false.", "The lowest plasmon is taken as the first energy at which ε₁ rises through zero with an ε₂ under 2, or under 5 if that zero is sharp. The strongest peak of energy loss can lie far higher. Over 8 eV ε₁ often grazes zero, so the plasmon can be many eV wide, and another zero could have counted. Its energy hasn't been tested against measurement.", "The remaining notes are on the crystal's structure and ground state.", "r²SCAN can give a metal moments that are too large, or that the real one lacks, and can choose the wrong order."], "values": {"unscreened_plasma_energy_of_free_electrons_eV": 2.23, "least_unscreened_plasma_energy_over_polarisations_eV": 1.5, "polarisation_of_plasmon_and_onset": "along c", "lowest_plasmon_eV": 14.8, "interband_onset_eV": null, "reflectance_percent": {"450 nm": 41, "550 nm": 40, "633 nm": 40, "650 nm": 41}, "permittivity_at_633_nm": {"ε1": 3.4, "ε2": 11}, "dip_in_reflectance": {"wavelength_nm": 600, "reflectance_percent": 39}, "interband_ε2": {"0.5 eV": 35, "0.75 eV": 28, "1 eV": 26, "1.25 eV": 25, "1.5 eV": 20, "2 eV": 11, "3 eV": 11, "5 eV": 7.8}, "colour_CIELAB": {"L*": 70, "a*": -1, "b*": -1, "C*": 1}, "sunlight_absorbed_by_an_opaque_piece_percent": 52, "daylight_through_a_10_nm_film_percent": 35, "width_of_hyperbolic_range_eV": 0.0, "absorption_of_a_small_sphere_in_water_um2_per_um3": {"400 to 700 nm": 16, "700 to 1350 nm": 6.7}, "mean_interband_ε2_from_800_to_2500_nm": 27}, "structure": {"cell": {"a": 7.696, "c": 3.855}, "sites": [["Sc", "3f", 0.3977, 0, 0], ["Sc", "3g", 0.7641, 0, 0.5], ["Ni", "1a", 0, 0, 0], ["Sb", "2d", "1/3", "2/3", 0.5]], "relaxed_in": "r²SCAN", "starting_structure": "a calculated one from the Open Quantum Materials Database"}, "ground_state": {"method": "r²SCAN", "program": "dft", "energy_above_hull_meV_per_atom": 9, "magnetic_order": "ferromagnetic"}, "notes_on_the_results": {"notes": ["The free electrons' plasma energy is 2.23 eV (1.5 across c and 3.2 along c). The plasmon is given for light polarised along c, where the crystal conducts best. That polarisation's ε₁ first rises through zero at 0.54 eV, but with an ε₂ of 35 that is too damped to count as a plasmon. The lowest zero that is sharp, or has little loss, is the plasmon at 14.80 eV.", "Up to 8 eV, the mean ε₂ of the transitions between bands has a local peak of 38 at 0.6 eV. For light polarised along c, the ε₂ of the transitions between bands is already over 1 at 0.3 eV, the lowest energy that is looked at, so no onset is given. A clear window, in which it stays under 1 just above the plasmon, is looked for only where the plasmon lies under 5 eV.", "At 633 nm, depending on the polarisation, it reflects 41% across c and 37% along c, a contrast of 4 points.", "The absorption of a small sphere of it in water has no strong, clear peak between 0.5 and 5 eV, but rises to 57 μm² per μm³ by 5 eV. The sphere's plasmon needs ε₁ near −3.5 and a small ε₂.", "From 4.43 eV to 4.96 eV, ε₁ is negative for one polarisation and positive for another, and that is the widest of several such stretches. But to count as hyperbolic it has to be larger in size than ε₂ in both, and no such range is 0.05 eV wide. Within that stretch it comes nearest at 4.56 eV, where ε is −1.0 + 7.9i across c and 0.70 + 8.0i along c."]}, "run_times": {"this_property": ["r²SCAN single point with independent-particle optics (9 atoms, 624 k-points, 154 bands, k·p interpolation between the k-points, spin-polarised): 5.0 min on 4 vCPUs (AMD EPYC)."]}}